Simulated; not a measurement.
{"formula": "SrCu2(BO3)2", "space_group": "I-42m", "property": "relaxed structure and formation energy", "method": {"name": "r²SCAN", "program": "dft", "known_error": "On oxides and halides in our tests, it missed measured formation enthalpies by 0.07 eV per atom and volumes by 1% on average. Its competing phases and elements may have used one too. Put on one zero, their energies agreed within 0.13 meV per atom in nine of ten, but about one magnetic run in fifty ended in another state."}, "notes": ["A learned potential took the relaxation's first steps, and DFT finished it. No distortion of lower symmetry was looked for, except any that an order of spins or orbitals brings, so the crystal may be unstable against one.", "The hull is built from a list of measured and predicted phases of these elements, in the same method. Most of those were relaxed by a learned potential and then loosely by DFT, which in a few left the potential's cell as it was.", "In our tests the cohesive energies of 22 transition metals missed by 0.4 eV per atom on average, and a compound carries its elements' errors in proportion.", "A label such as O1 counts that element's sites, in the structure's order.", "The formation energy is relative to fcc Sr (ferromagnetic in r²SCAN, unlike the real metal; the moments lower that metal by about 8 meV per Sr atom), fcc Cu, α-rhombohedral B and O₂ molecules.", "A non-collinear magnetic order, of which none was calculated, may be lower.", "Its gap is called direct or indirect in the zone of the magnetic cell, which is twice as large as the crystal's primitive cell and folds its bands.", "r²SCAN can choose the wrong magnetic order, or give one to a crystal that really has none."], "caution": "Some of these results are doubtful; see the notes after them.", "values": {"formation_energy_eV_per_atom": -2.105, "energy_above_hull_meV_per_atom": 35, "cohesive_energy_eV_per_atom": 5.65, "band_gap_eV": 1.51, "gap_is_direct": true, "least_direct_gap_eV": 1.51, "density_g_per_cm3": 4.08, "volume_Å3_per_atom": 12.29, "magnetic_order": "antiferromagnetic", "kind_of_order_is_decided_in_this_method": true, "net_moment_μB_per_formula_unit": 0.0, "dimensions_of_bonding": 3, "is_polar": false, "nearest_neighbours_Å": {"B–O": 1.36, "Cu–O": 1.92, "Sr–O": 2.61}, "neighbours": {"Sr": "8 O (4 at 2.61 and 4 at 2.65 Å) [SrO₈ cube]", "Cu": "4 O (2 at 1.92 and 2 at 1.94 Å) [CuO₄ square, angles 73 to 103°]", "B": "3 O (1 at 1.36 and 2 at 1.38 Å)", "O1": "1 B at 1.36 Å and 2 Cu at 1.92 Å", "O2": "1 B at 1.38 Å, 1 Cu at 1.94 Å (B–O–Cu 86°) and 2 Sr at 2.61 and 2.65 Å"}, "shortest_distances_of_other_pairs_Å": {"Cu–Cu": 2.92, "Sr–Sr": 3.34, "Sr–Cu": 3.91}, "lowest_mixture_of_other_formulas": [{"formula": "SrB2O4", "space_group": "P2_1/c", "share_of_atoms": 0.636, "formation_energy_eV_per_atom": -2.923, "structure_is_by_analogy": true}, {"formula": "CuO", "space_group": "C2/c", "share_of_atoms": 0.364, "formation_energy_eV_per_atom": -0.771, "structure_is_from": "the Materials Project"}], "energy_above_that_mixture_meV_per_atom": 35}, "measured": ["Measured at 100 K: a = 8.991 Å and c = 6.648 Å (Sparta et al., The European Physical Journal B 19, 507, 2001; COD 1501632). The relaxed volume is 0.7% larger. In the measured cell, the relaxed fractional coordinates put every atom within 0.09 Å of its measured place.", "Measurements find no magnetic order, at low temperatures, by magnetic susceptibility, on a single crystal (with spin-singlet dimers and a spin gap; Kudo et al., arXiv:cond-mat/0409178, 2004).", "The measured pressure of the first change of structure is 4.7 GPa, to a monoclinic structure, by an x-ray study (quoted by Waki et al., arXiv:0706.0112, 2007).", "Measured: density 4.1 g/cm³ (tetragonal).", "Measured: volume 12.21 Å³/atom (100 K, diffraction)."], "structure": {"cell": {"a": 8.999, "c": 6.68}, "sites": [["Sr", "4c", 0, 0.5, 0], ["Cu", "8i", 0.1148, 0.1148, 0.2232], ["B", "8i", 0.2042, 0.2042, 0.7582], ["O", "8i", 0.0982, 0.0982, 0.7872], ["O", "16j", 0.1462, 0.328, 0.2447]], "relaxed_in": "r²SCAN", "before_relaxation": {"source": "a calculated one from the Materials Project", "space_group": "I4cm", "cell": {"a": 9.1, "c": 6.838}, "sites": [["Sr", "4a", 0, 0, 0], ["Cu", "8c", 0.1158, 0.6158, 0.2459], ["B", "8c", 0.2022, 0.7022, 0.7469], ["O", "8c", 0.0963, 0.5963, 0.7384], ["O", "16d", 0.1482, 0.1698, 0.7504]]}}, "notes_on_the_results": {"notes": ["The crystal's relaxation began in space group I4cm with 22 atoms in the primitive cell, and didn't keep that symmetry.", "Through its 8 O, Sr shares faces with 2 Sr, and corners with 8 Cu and 8 B. Through its 4 O, Cu shares edges with 1 Cu and 1 B, and corners with 4 Sr and 2 B. Through its 3 O, B shares an edge with 1 Cu, and corners with 4 Sr and 2 Cu.", "The SrB₂O₄ in the mixture lies 7 meV per atom below a measured form, which is in space group Pbcn (COD 2004652).", "Another structure of this formula, one from the Materials Project in space group I4/mcm, is level with the crystal, and has nearly the same volume.", "The relaxed crystal is itself among the listed phases, one from the Materials Project, and the Materials Project or the COD lists a sample in its space group.", "Without a U, the gap in r²SCAN of a compound with moments on an open d shell can be several times too narrow."]}, "run_times": {"relaxation_and_ground_state": ["The learned potential PET-MAD, first guess at the structure, which DFT may not use (22 atoms): 12 s on 4 vCPUs (Intel Xeon).", "r²SCAN single point, 8 runs: from 13 s (22 atoms, 32 k-points, light settings) to 32 s (44 atoms, 16 k-points, spin-polarised, light settings) on 4 vCPUs (AMD EPYC), summing to 3.4 min.", "r²SCAN single point, 4 runs (spin-polarised): from 12 s (44 atoms, 16 k-points, light settings) to 62 s (44 atoms, 96 k-points) on 16 vCPUs (AMD EPYC), summing to 1.9 min.", "r²SCAN relaxation, 4 runs (spin-polarised): from 16 s (22 atoms, 32 k-points, 7 steps) to 1.8 min (44 atoms, 16 k-points, 10 steps) on 16 vCPUs (AMD EPYC), summing to 3.0 min.", "r²SCAN single point with band energies, 2 runs (44 atoms, 96 k-points, spin-polarised): 95 s (bands at 38 k-points) and 2.3 min (bands at 58 k-points) on 16 vCPUs (AMD EPYC).", "Together these used 2.6 vCPU-hours."]}}